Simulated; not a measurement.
{"formula": "Cr2MnGa", "space_group": "Imm2", "property": "orbital make-up of the electronic states", "method": {"name": "r²SCAN, with Löwdin's projections of the states", "program": "our DFT code", "known_error": "In our tests on 61 crystals, our DFT code and VASP agreed within 0.05 eV on a centre and 1 point on a share nine times in ten, but another choice of orbitals often changes a share by 10 to 60% of itself, and typically moves a centre by 0.1 eV, or by 0.3 for an early metal's d and 0.7 for a metal's p."}, "notes": ["Our DFT code projects the states on free atoms' orbitals, made orthogonal by Löwdin's method, and our own script averages over energy, so counts and shares are approximate.", "A shell's centre is the mean energy of the middle 80% of its filled states, over all its element's atoms, and its marks are the means around their 10% and 90% points. Its count includes its share of the bonds, so a formally empty shell has one too.", "Energies are from the Fermi level, and states are counted down to −12 eV, or −17 for Cr 3d, Ga 4s and Ga 4p. A shell may have gaps between its marks, so its centre is a mean and needn't be a level. Weight in a distant band can pull a mark far out, and the centre too.", "Densities of states are of both spins, and are converged to about 5%, except beside narrow peaks and in dips. Those at the Fermi level are averaged over about 0.1 eV, so beside a steep edge they take in its tail.", "The rest of the states lies in shells that aren't named, such as most elements' outer s, or in no orbital, as between the atoms. Most metals' empty p shells aren't projected on, so their neighbours' counts and shares take in part of that weight.", "The remaining notes are on the crystal's structure and ground state.", "r²SCAN puts the magnetic metals Cr, Fe and Co too low in energy beside many of their compounds, so one that has been made can seem unstable, most of all where that element is among its competing phases.", "r²SCAN can give a metal moments that are too large, or that the real one lacks, and can choose the wrong order.", "r²SCAN's large moments on Cr made several metals' volumes over 5% too large in our tests."], "caution": "The crystal's structure or ground state is in some doubt; see the notes after the results.", "values": {"filled_shells": {"Cr 3d": {"electrons_per_atom": 5.1, "centre_eV": -2.5, "lower_mark_eV": -4.3, "upper_mark_eV": -1.1}, "Mn 3d": {"electrons_per_atom": 5.6, "centre_eV": -3.46, "lower_mark_eV": -4.6, "upper_mark_eV": -1.7}, "Ga 4s": {"electrons_per_atom": 1.2, "centre_eV": -7.49, "lower_mark_eV": -9.4, "upper_mark_eV": -2.9}, "Ga 4p": {"electrons_per_atom": 2.7, "centre_eV": -3.64, "lower_mark_eV": -6.5, "upper_mark_eV": -1.2}}, "states_at_the_fermi_level_per_eV_per_atom": 0.48, "mean_states_per_eV_per_atom_in_ranges_from_the_fermi_level": {"−1.5 to 0 eV": 0.47, "−0.3 to 0 eV": 0.39, "0 to 0.3 eV": 0.63, "0 to 1.5 eV": 1.04}, "shares_at_the_fermi_level_percent": {"Cr 3d": 57, "Mn 3d": 17, "Ga 4p": 12, "Ga 4s": 3, "the rest": 11}, "states_at_the_fermi_level_per_eV_per_atom_of_its_element": {"Cr 3d": 0.54, "Mn 3d": 0.33, "Ga 4s": 0.05, "Ga 4p": 0.24}}, "structure": {"cell": {"a": 3.153, "b": 4.228, "c": 8.432}, "sites": [["Cr", "2a", 0, 0, 0], ["Cr", "2b", 0, 0.5, 0.2558], ["Mn", "2a", 0, 0, 0.51], ["Ga", "2b", 0, 0.5, 0.7591]], "relaxed_in": "r²SCAN", "starting_structure": "a calculated one from the Open Quantum Materials Database"}, "ground_state": {"method": "r²SCAN", "program": "our DFT code", "energy_above_hull_meV_per_atom": 44, "magnetic_order": "antiferromagnetic", "kind_of_order_is_decided_in_this_method": false}, "notes_on_the_results": {"notes": ["Within 1.5 eV of the Fermi level the density of states, per eV and atom and averaged over about 0.1 eV, is highest (1.58) at +0.95 eV. Within 1.5 eV of the Fermi level it is lowest (0.29) at −0.70 eV.", "The remaining notes are on the crystal's structure and ground state.", "The crystal's relaxation began in space group F-43m with 4 atoms in the primitive cell, and didn't keep that symmetry.", "The magnetic order is undecided, since the runs disagree on how the lowest states rank."]}, "run_times": {"this_property": ["Our DFT code, r²SCAN single point with density of states (8 atoms, 495 k-points, 2,688-point k-mesh for the density of states, spin-polarised): 87 s on 16 vCPUs (AMD EPYC)."]}}